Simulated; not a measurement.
{"material": "monolayer Sb₂Te₃ on In(101)", "family": "contacts to monolayer semiconductors", "design": {"channel": "Sb2Te3", "contact": "In", "face": null}, "system": "monolayer Sb₂Te₃ on In(101)", "channel": "Sb₂Te₃", "contact": "In", "contact_structure": "body-centred tetragonal", "contact_face": "(101)", "method": "One unstrained sheet on a slab of the contact, relaxed in r²SCAN+rVV10 by our DFT code, with 0.1 eV of Gaussian smearing, from a structure that the learned potential PET-MAD had chosen and relaxed. The Fermi level and the electrostatic potential are from r²SCAN+rVV10 single points in our DFT code. The work of separation is from r²SCAN+rVV10 single points on the whole and its two parts, in our DFT code. The free sheet's HSE06 band edges, from our DFT code, with corrections for spin–orbit coupling and the k-mesh from r²SCAN+rVV10 in VASP 6.6.1 (our patched build), are placed by the electrostatic potential at the sheet's innermost atoms. The values are the cells' weighted mean. The sheet can shift the work function even of this contact's underside, so that is taken from a single point on each bare slab, with the contact's atoms left in place, in r²SCAN+rVV10 in our DFT code. The change in the vacuum level is counted from that bare underside too, so it includes any change that the sheet makes by moving the contact's top atoms.", "check_against_measurements": {"summary": "Against published spectra of 18 monolayers on clean conductors (such as those of Bruix et al.), hole barriers were 0.20 eV off (root mean square, and 0.64 at worst), and the change from one channel to another 0.13 eV off, while three monolayer transistors' electron barriers (Xing et al. and Liu et al.) were 0.16 to 0.63 eV under the calculated ones. The change from one contact to another is much less sure: in those spectra it was 0.23 eV off, no better than predicting no change (0.20), and in devices, mostly of thicker flakes that were calculated as one sheet, it was 0.34 eV off against 0.42, a gain that rests on one laboratory's series, with only 5 of 14 large calculated changes measured at half their size or more. One more measured contact gave no result, as its relaxation didn't settle. A later comparison, with one spectrum each of MoSSe, WSSe, PtTe₂, phosphorene, arsenene and PbI₂ (such as that of Sakano et al.), was worse: their hole barriers were 0.38 eV off (0.73 for phosphorene), and a change of channel 0.41 eV, against 0.73 for predicting none. Beyond those, only the dichalcogenides of Mo and W, PtSe₂, InSe and GaSe were compared. The other properties, the metallic compounds and most of the other contacts weren't.", "properties": {"electron barrier": {"bar": "missed, with an error of 0.23 eV in a change of contact in spectra, against 0.20 for predicting no change, though it met the bar in devices and, over all the spectra, for a change of channel", "least_change_taken_as_resolved": "0.45 eV"}, "hole barrier": {"bar": "missed, with an error of 0.23 eV in a change of contact in spectra, against 0.20 for predicting no change, though it met the bar in devices and, over all the spectra, for a change of channel", "least_change_taken_as_resolved": "0.45 eV"}}, "failed": {"a barrier's change between two contacts, against spectra": "an error in a change of 0.23 eV, against a bar of 0.40 and 0.20 for predicting no change, though it beat that against devices"}}, "limits": "This is an ideal, clean and static contact to an undoped sheet, unlike a metal that is evaporated straight onto one. The free sheet's edges are moved rigidly, which leaves out the contact's screening of the gap and the mixing of their states. Barriers read from transistors can be far lower. Only pure Fe, Co and Ni have spin, and no charge density wave is looked for, though a contact's free top layer can relax into one. A thin slab's work function and the change in its vacuum level swing with its thickness, and the sheet can settle differently on each slab. Here the two slabs' changes are 0.16 eV apart (4.0% of the work function).", "caution": "Some of these results are doubtful; see the notes after them.", "definitions": "The electron barrier is the sheet's conduction edge less the Fermi level, and the hole barrier the Fermi level less its valence edge. The spacing is between the two facing planes of atoms. The work of separation parts the two without letting either relax.", "free_sheet": {"structure": "quintuple layer", "lattice_A": [4.263, 4.263], "ionisation_energy_eV": 5.16, "electron_affinity_eV": 4.426}, "values": {"electron_barrier_eV": -0.263, "hole_barrier_eV": 0.997, "work_function_of_slab_underside_eV": 3.909, "vacuum_level_change_on_adding_sheet_eV": 0.33, "rigid_work_of_separation_J_per_m2": 0.486, "spacing_between_outer_planes_A": 3.026}, "cells": [{"contact_thickness": "4 planes", "contact_strains": [0.0352, -0.0162], "area_A2": 125.93, "weight": 0.5, "values": {"electron_barrier_eV": -0.267, "hole_barrier_eV": 1.001, "work_function_of_slab_underside_eV": 3.815, "vacuum_level_change_on_adding_sheet_eV": 0.409, "rigid_work_of_separation_J_per_m2": 0.487, "spacing_between_outer_planes_A": 3.064}, "largest_force_eV_per_A": 0.024, "structure_from_learned_potential": {"cell_A": [[-8.527, 0.0, 0.0], [4.263, -14.769, 0.0], [0.0, 0.0, 32.453]], "symbols": ["Sb", "Sb", "Te", "Te", "Te", "Sb", "Sb", "Te", "Te", "Te", "Sb", "Sb", "Te", "Te", "Te", "Sb", "Sb", "Te", "Te", "Te", "Sb", "Sb", "Te", "Te", "Te", "Sb", "Sb", "Te", "Te", "Te", "Sb", "Sb", "Te", "Te", "Te", "Sb", "Sb", "Te", "Te", "Te", "In", "In", "In", "In", "In", "In", "In", "In", "In", "In", "In", "In", "In", "In", "In", "In", "In", "In", "In", "In", "In", "In", "In", "In", "In", "In", "In", "In", "In", "In", "In", "In", "In", "In", "In", "In", "In", "In", "In", "In", "In", "In", "In", "In", "In", "In", "In", "In", "In", "In", "In", "In"], "positions_A": [[-9.11, -11.143, 19.781], [-9.08, -8.688, 23.757], [-6.958, -9.925, 21.712], [-9.079, -11.157, 25.43], [-9.079, -8.683, 17.968], [-11.21, -7.492, 19.751], [-11.22, -5.004, 23.741], [-9.077, -6.231, 21.709], [-11.221, -7.468, 25.446], [-11.208, -5.006, 18.052], [-13.347, -3.767, 19.754], [-13.348, -1.292, 23.77], [-11.215, -2.544, 21.738], [-13.349, -3.767, 25.436], [-13.338, -1.298, 17.945], [-4.8, -11.14, 19.796], [-4.833, -8.688, 23.748], [-2.687, -9.911, 21.739], [-4.828, -11.149, 25.43], [-4.814, -8.691, 17.975], [-6.943, -7.449, 19.745], [-6.953, -4.992, 23.719], [-4.822, -6.223, 21.694], [-6.954, -7.446, 25.447], [-6.951, -4.987, 18.032], [-9.08, -3.751, 19.822], [-9.09, -1.313, 23.743], [-6.953, -2.524, 21.723], [-9.086, -3.766, 25.43], [-9.081, -1.317, 17.989], [-11.211, -0.098, 19.779], [-11.22, 2.381, 23.713], [-9.078, 1.153, 21.692], [-11.218, -0.068, 25.447], [-11.21, 2.385, 18.109], [-6.949, -0.085, 19.715], [-6.956, 2.386, 23.745], [-4.821, 1.155, 21.701], [-6.957, -0.069, 25.453], [-6.959, 2.383, 17.984], [1.908, -9.133, 15.049], [1.622, -12.502, 14.993], [-0.017, 0.146, 15.047], [-0.384, -3.383, 15.028], [-0.703, -6.679, 15.132], [-1.031, -10.27, 15.008], [-1.305, -13.668, 15.094], [-2.935, -1.112, 15.038], [-3.392, -4.378, 15.032], [-3.557, -7.881, 15.007], [-3.999, -11.222, 15.047], [-6.013, -2.332, 15.018], [-6.186, -5.824, 14.992], [1.294, -7.422, 12.304], [0.966, -10.83, 12.304], [3.59, -13.102, 12.304], [-1.002, -1.741, 12.304], [-1.33, -5.15, 12.304], [-1.658, -8.558, 12.304], [-1.985, -11.966, 12.304], [0.638, -14.238, 12.304], [-3.953, -2.877, 12.304], [-4.281, -6.286, 12.304], [-4.609, -9.694, 12.304], [-6.577, -0.605, 12.304], [-6.905, -4.013, 12.304], [0.62, -5.755, 9.687], [0.292, -9.163, 9.687], [2.916, -11.435, 9.687], [-1.675, -0.075, 9.687], [-2.003, -3.483, 9.687], [-2.331, -6.891, 9.687], [-2.659, -10.299, 9.687], [-0.035, -12.571, 9.687], [-4.627, -1.211, 9.687], [-4.955, -4.619, 9.687], [-5.283, -8.027, 9.687], [-2.987, -13.707, 9.687], [-7.578, -2.347, 9.687], [-0.053, -4.088, 7.0], [-0.381, -7.496, 7.0], [2.242, -9.768, 7.0], [1.914, -13.176, 7.0], [-2.677, -1.816, 7.0], [-3.005, -5.224, 7.0], [-3.333, -8.632, 7.0], [-0.709, -10.904, 7.0], [-1.037, -14.312, 7.0], [-5.628, -2.952, 7.0], [-5.956, -6.36, 7.0], [-3.661, -12.04, 7.0], [-8.252, -0.68, 7.0]]}, "structure_after_dft": {"cell_A": [[-8.527, 0.0, 0.0], [4.263, -14.769, 0.0], [0.0, 0.0, 32.453]], "symbols": ["Sb", "Sb", "Te", "Te", "Te", "Sb", "Sb", "Te", "Te", "Te", "Sb", "Sb", "Te", "Te", "Te", "Sb", "Sb", "Te", "Te", "Te", "Sb", "Sb", "Te", "Te", "Te", "Sb", "Sb", "Te", "Te", "Te", "Sb", "Sb", "Te", "Te", "Te", "Sb", "Sb", "Te", "Te", "Te", "In", "In", "In", "In", "In", "In", "In", "In", "In", "In", "In", "In", "In", "In", "In", "In", "In", "In", "In", "In", "In", "In", "In", "In", "In", "In", "In", "In", "In", "In", "In", "In", "In", "In", "In", "In", "In", "In", "In", "In", "In", "In", "In", "In", "In", "In", "In", "In", "In", "In", "In", "In"], "positions_A": [[-9.1, -11.137, 19.799], [-9.076, -8.688, 23.785], [-6.956, -9.917, 21.775], [-9.076, -11.155, 25.473], [-9.093, -8.681, 18.017], [-11.216, -7.476, 19.8], [-11.216, -5.007, 23.784], [-9.08, -6.235, 21.78], [-11.22, -7.457, 25.476], [-11.204, -4.999, 18.08], [-13.346, -3.767, 19.768], [-13.343, -1.297, 23.795], [-11.217, -2.536, 21.783], [-13.343, -3.772, 25.475], [-13.346, -1.298, 18.021], [-4.801, -11.142, 19.816], [-4.827, -8.691, 23.772], [-2.684, -9.919, 21.781], [-4.821, -11.154, 25.469], [-4.82, -8.694, 18.039], [-6.953, -7.45, 19.777], [-6.949, -4.994, 23.76], [-4.823, -6.229, 21.764], [-6.945, -7.463, 25.468], [-6.956, -4.984, 18.055], [-9.079, -3.746, 19.852], [-9.084, -1.312, 23.765], [-6.95, -2.531, 21.78], [-9.08, -3.769, 25.466], [-9.088, -1.31, 18.045], [-11.211, -0.077, 19.824], [-11.216, 2.382, 23.761], [-9.078, 1.155, 21.773], [-11.214, -0.074, 25.472], [-11.211, 2.395, 18.111], [-6.954, -0.078, 19.759], [-6.949, 2.386, 23.788], [-4.824, 1.154, 21.774], [-6.951, -0.073, 25.474], [-6.949, 2.385, 18.023], [1.97, -9.082, 15.003], [1.674, -12.497, 14.938], [0.029, 0.094, 14.992], [-0.334, -3.397, 14.968], [-0.635, -6.712, 15.031], [-0.959, -10.277, 14.966], [-1.263, -13.648, 15.018], [-2.907, -1.109, 14.975], [-3.334, -4.416, 14.985], [-3.517, -7.915, 14.956], [-3.959, -11.25, 15.008], [-5.937, -2.287, 14.994], [-6.148, -5.773, 14.965], [1.294, -7.422, 12.27], [0.966, -10.83, 12.27], [3.59, -13.102, 12.27], [-1.002, -1.741, 12.27], [-1.33, -5.15, 12.27], [-1.658, -8.558, 12.27], [-1.985, -11.966, 12.27], [0.638, -14.238, 12.27], [-3.953, -2.877, 12.27], [-4.281, -6.286, 12.27], [-4.609, -9.694, 12.27], [-6.577, -0.605, 12.27], [-6.905, -4.013, 12.27], [0.62, -5.755, 9.654], [0.292, -9.163, 9.654], [2.916, -11.435, 9.654], [-1.675, -0.075, 9.654], [-2.003, -3.483, 9.654], [-2.331, -6.891, 9.654], [-2.659, -10.299, 9.654], [-0.035, -12.571, 9.654], [-4.627, -1.211, 9.654], [-4.955, -4.619, 9.654], [-5.283, -8.027, 9.654], [-2.987, -13.707, 9.654], [-7.578, -2.347, 9.654], [-0.053, -4.088, 6.991], [-0.381, -7.496, 6.991], [2.242, -9.768, 6.991], [1.914, -13.176, 6.991], [-2.677, -1.816, 6.991], [-3.005, -5.224, 6.991], [-3.333, -8.632, 6.991], [-0.709, -10.904, 6.991], [-1.037, -14.312, 6.991], [-5.628, -2.952, 6.991], [-5.956, -6.36, 6.991], [-3.661, -12.04, 6.991], [-8.252, -0.68, 6.991]]}}, {"contact_thickness": "5 planes", "contact_strains": [0.0352, -0.0162], "area_A2": 125.93, "weight": 0.5, "values": {"electron_barrier_eV": -0.259, "hole_barrier_eV": 0.993, "work_function_of_slab_underside_eV": 4.002, "vacuum_level_change_on_adding_sheet_eV": 0.251, "rigid_work_of_separation_J_per_m2": 0.485, "spacing_between_outer_planes_A": 2.988}, "largest_force_eV_per_A": 0.022, "structure_from_learned_potential": {"cell_A": [[-8.527, 0.0, 0.0], [4.263, -14.769, 0.0], [0.0, 0.0, 35.124]], "symbols": ["Sb", "Sb", "Te", "Te", "Te", "Sb", "Sb", "Te", "Te", "Te", "Sb", "Sb", "Te", "Te", "Te", "Sb", "Sb", "Te", "Te", "Te", "Sb", "Sb", "Te", "Te", "Te", "Sb", "Sb", "Te", "Te", "Te", "Sb", "Sb", "Te", "Te", "Te", "Sb", "Sb", "Te", "Te", "Te", "In", "In", "In", "In", "In", "In", "In", "In", "In", "In", "In", "In", "In", "In", "In", "In", "In", "In", "In", "In", "In", "In", "In", "In", "In", "In", "In", "In", "In", "In", "In", "In", "In", "In", "In", "In", "In", "In", "In", "In", "In", "In", "In", "In", "In", "In", "In", "In", "In", "In", "In", "In", "In", "In", "In", "In", "In", "In", "In", "In", "In", "In", "In", "In", "In"], "positions_A": [[-9.111, -11.143, 22.452], [-9.081, -8.687, 26.429], [-6.959, -9.926, 24.384], [-9.08, -11.157, 28.102], [-9.081, -8.684, 20.638], [-11.212, -7.492, 22.422], [-11.222, -5.004, 26.413], [-9.078, -6.232, 24.38], [-11.221, -7.468, 28.118], [-11.21, -5.006, 20.721], [-13.348, -3.766, 22.426], [-13.349, -1.292, 26.442], [-11.216, -2.544, 24.411], [-13.35, -3.767, 28.108], [-13.339, -1.299, 20.616], [-4.802, -11.14, 22.468], [-4.834, -8.688, 26.42], [-2.688, -9.91, 24.412], [-4.829, -11.149, 28.102], [-4.815, -8.691, 20.645], [-6.944, -7.449, 22.416], [-6.954, -4.992, 26.39], [-4.824, -6.223, 24.365], [-6.955, -7.446, 28.119], [-6.952, -4.987, 20.704], [-9.082, -3.75, 22.494], [-9.091, -1.312, 26.415], [-6.955, -2.524, 24.395], [-9.087, -3.766, 28.102], [-9.082, -1.317, 20.659], [-11.212, -0.099, 22.451], [-11.221, 2.38, 26.386], [-9.079, 1.154, 24.363], [-11.219, -0.068, 28.12], [-11.211, 2.385, 20.779], [-6.951, -0.085, 22.387], [-6.957, 2.387, 26.417], [-4.822, 1.155, 24.373], [-6.958, -0.069, 28.124], [-6.96, 2.384, 20.656], [1.906, -9.132, 17.727], [1.619, -12.501, 17.667], [-0.021, 0.145, 17.72], [-0.384, -3.385, 17.707], [-0.707, -6.681, 17.81], [-1.033, -10.271, 17.683], [-1.308, -13.669, 17.773], [-2.938, -1.114, 17.715], [-3.393, -4.378, 17.704], [-3.561, -7.88, 17.681], [-4.0, -11.223, 17.722], [-6.016, -2.333, 17.693], [-6.189, -5.825, 17.666], [1.294, -7.422, 14.975], [0.966, -10.83, 14.975], [3.59, -13.102, 14.975], [-1.002, -1.741, 14.975], [-1.33, -5.15, 14.975], [-1.658, -8.558, 14.975], [-1.985, -11.966, 14.975], [0.638, -14.238, 14.975], [-3.953, -2.877, 14.975], [-4.281, -6.286, 14.975], [-4.609, -9.694, 14.975], [-6.577, -0.605, 14.975], [-6.905, -4.013, 14.975], [0.62, -5.755, 12.322], [0.292, -9.163, 12.322], [2.916, -11.435, 12.322], [-1.675, -0.075, 12.322], [-2.003, -3.483, 12.322], [-2.331, -6.891, 12.322], [-2.659, -10.299, 12.322], [-0.035, -12.571, 12.322], [-4.627, -1.211, 12.322], [-4.955, -4.619, 12.322], [-5.283, -8.027, 12.322], [-2.987, -13.707, 12.322], [-7.578, -2.347, 12.322], [-0.053, -4.088, 9.695], [-0.381, -7.496, 9.695], [2.242, -9.768, 9.695], [1.914, -13.176, 9.695], [-2.677, -1.816, 9.695], [-3.005, -5.224, 9.695], [-3.333, -8.632, 9.695], [-0.709, -10.904, 9.695], [-1.037, -14.312, 9.695], [-5.628, -2.952, 9.695], [-5.956, -6.36, 9.695], [-3.661, -12.04, 9.695], [-8.252, -0.68, 9.695], [-0.727, -2.421, 7.0], [-1.055, -5.829, 7.0], [1.569, -8.102, 7.0], [1.241, -11.51, 7.0], [-3.35, -0.149, 7.0], [-3.678, -3.557, 7.0], [-4.006, -6.966, 7.0], [-1.383, -9.238, 7.0], [-1.711, -12.646, 7.0], [-6.302, -1.285, 7.0], [-6.63, -4.693, 7.0], [-4.334, -10.374, 7.0], [3.864, -13.782, 7.0]]}, "structure_after_dft": {"cell_A": [[-8.527, 0.0, 0.0], [4.263, -14.769, 0.0], [0.0, 0.0, 35.124]], "symbols": ["Sb", "Sb", "Te", "Te", "Te", "Sb", "Sb", "Te", "Te", "Te", "Sb", "Sb", "Te", "Te", "Te", "Sb", "Sb", "Te", "Te", "Te", "Sb", "Sb", "Te", "Te", "Te", "Sb", "Sb", "Te", "Te", "Te", "Sb", "Sb", "Te", "Te", "Te", "Sb", "Sb", "Te", "Te", "Te", "In", "In", "In", "In", "In", "In", "In", "In", "In", "In", "In", "In", "In", "In", "In", "In", "In", "In", "In", "In", "In", "In", "In", "In", "In", "In", "In", "In", "In", "In", "In", "In", "In", "In", "In", "In", "In", "In", "In", "In", "In", "In", "In", "In", "In", "In", "In", "In", "In", "In", "In", "In", "In", "In", "In", "In", "In", "In", "In", "In", "In", "In", "In", "In", "In"], "positions_A": [[-9.102, -11.137, 22.44], [-9.077, -8.685, 26.423], [-6.959, -9.919, 24.408], [-9.077, -11.158, 28.105], [-9.095, -8.677, 20.641], [-11.215, -7.475, 22.435], [-11.22, -5.0, 26.416], [-9.081, -6.236, 24.419], [-11.224, -7.458, 28.105], [-11.203, -5.003, 20.709], [-13.343, -3.768, 22.415], [-13.346, -1.296, 26.429], [-11.223, -2.538, 24.418], [-13.347, -3.77, 28.108], [-13.343, -1.298, 20.646], [-4.802, -11.144, 22.471], [-4.827, -8.69, 26.409], [-2.69, -9.922, 24.417], [-4.818, -11.155, 28.101], [-4.819, -8.691, 20.671], [-6.952, -7.444, 22.422], [-6.954, -4.987, 26.389], [-4.823, -6.233, 24.396], [-6.953, -7.466, 28.098], [-6.959, -4.983, 20.7], [-9.084, -3.747, 22.5], [-9.085, -1.309, 26.407], [-6.95, -2.536, 24.412], [-9.08, -3.774, 28.098], [-9.086, -1.312, 20.674], [-11.212, -0.079, 22.462], [-11.219, 2.39, 26.39], [-9.075, 1.15, 24.409], [-11.216, -0.074, 28.1], [-11.214, 2.394, 20.753], [-6.953, -0.076, 22.4], [-6.954, 2.393, 26.415], [-4.822, 1.153, 24.405], [-6.961, -0.078, 28.106], [-6.953, 2.383, 20.657], [1.89, -9.028, 17.713], [1.577, -12.427, 17.617], [-0.082, 0.186, 17.709], [-0.44, -3.287, 17.703], [-0.756, -6.618, 17.806], [-1.064, -10.19, 17.659], [-1.355, -13.596, 17.746], [-3.015, -1.05, 17.683], [-3.42, -4.363, 17.664], [-3.63, -7.844, 17.652], [-4.042, -11.187, 17.725], [-6.032, -2.231, 17.686], [-6.255, -5.719, 17.644], [1.294, -7.422, 14.949], [0.966, -10.83, 14.949], [3.59, -13.102, 14.949], [-1.002, -1.741, 14.949], [-1.33, -5.15, 14.949], [-1.658, -8.558, 14.949], [-1.985, -11.966, 14.949], [0.638, -14.238, 14.949], [-3.953, -2.877, 14.949], [-4.281, -6.286, 14.949], [-4.609, -9.694, 14.949], [-6.577, -0.605, 14.949], [-6.905, -4.013, 14.949], [0.62, -5.755, 12.315], [0.292, -9.163, 12.315], [2.916, -11.435, 12.315], [-1.675, -0.075, 12.315], [-2.003, -3.483, 12.315], [-2.331, -6.891, 12.315], [-2.659, -10.299, 12.315], [-0.035, -12.571, 12.315], [-4.627, -1.211, 12.315], [-4.955, -4.619, 12.315], [-5.283, -8.027, 12.315], [-2.987, -13.707, 12.315], [-7.578, -2.347, 12.315], [-0.053, -4.088, 9.706], [-0.381, -7.496, 9.706], [2.242, -9.768, 9.706], [1.914, -13.176, 9.706], [-2.677, -1.816, 9.706], [-3.005, -5.224, 9.706], [-3.333, -8.632, 9.706], [-0.709, -10.904, 9.706], [-1.037, -14.312, 9.706], [-5.628, -2.952, 9.706], [-5.956, -6.36, 9.706], [-3.661, -12.04, 9.706], [-8.252, -0.68, 9.706], [-0.727, -2.421, 7.028], [-1.055, -5.829, 7.028], [1.569, -8.102, 7.028], [1.241, -11.51, 7.028], [-3.35, -0.149, 7.028], [-3.678, -3.557, 7.028], [-4.006, -6.966, 7.028], [-1.383, -9.238, 7.028], [-1.711, -12.646, 7.028], [-6.302, -1.285, 7.028], [-6.63, -4.693, 7.028], [-4.334, -10.374, 7.028], [3.864, -13.782, 7.028]]}}], "notes_on_the_results": {"notes": ["in the slab's own method the sheet's conduction edge lies at −0.03 eV from the Fermi level, so with 0.1 eV of smearing electrons enter that band and hold the Fermi level there; the electron barrier uses HSE06's edge with its spin–orbit shift, which lies at −0.23 eV from that one", "a negative electron barrier means that there is none, and its size is overstated, by up to 0.23 eV, since in the slab's own method, which has no spin–orbit coupling, that band begins to fill so much later"]}, "run_times": ["starting structure from the learned potential PET-MAD, 2 runs (92 to 105 atoms): 37 to 42 s each on 16 vCPUs (AMD EPYC).", "r²SCAN+rVV10 relaxation in our DFT code (92 atoms): 831 s on 16 vCPUs (AMD EPYC).", "r²SCAN+rVV10 single point in our DFT code, 2 runs (92 to 105 atoms): 136 to 368 s each on 60 vCPUs (AMD EPYC).", "r²SCAN+rVV10 single points on the whole and its two parts in our DFT code (92 atoms): 482 s on 16 vCPUs (Intel Xeon).", "r²SCAN+rVV10 relaxation in our DFT code (105 atoms): 217 s on 60 vCPUs (AMD EPYC).", "r²SCAN+rVV10 single points on the whole and its two parts in our DFT code (105 atoms): 312 s on 60 vCPUs (AMD EPYC).", "single point in r²SCAN+rVV10, in our DFT code, 2 runs (52 to 65 atoms): 71 to 276 s each on 16 vCPUs (AMD EPYC, Intel Xeon)."]}